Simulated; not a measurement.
{"property": "hyperfine couplings of a paramagnetic defect, as ESR and ENDOR would see them", "host": "hafnon, HfSiO₄", "formula": "HfSiO4", "defect": "B on a site of Si next to an interstitial H", "symbol": "B_Si–H_i", "charge": -1, "spin_S": "1/2", "method": "Every coupling is calculated by DFT, and not measured, in the plane-wave PAW program VASP 6.6.1 (a patched build), with the tensors as in Szász, Hornos, Marsman and Gali (Phys. Rev. B 88, 075202). Each is under its method's name: the screened hybrid HSE06; DD-PBE0, an unscreened hybrid with a share of 1/ε∞ = 0.269 of exact exchange (with ε∞ from r²SCAN in our DFT code); the meta-GGA r²SCAN; or the GGA PBEsol. With less exact exchange a trapped carrier tends to spread further. The cell has 180 sites, on r²SCAN's lattice from our DFT code, with the Γ point alone, a cutoff of 400 eV and the PAW files B, H, Hf_sv, O and Si_GW. The starting structure and the spin came from an earlier search over sites, shapes and spins, in r²SCAN and HSE06 in our DFT code. HSE06 relaxed it at that spin, aiming at forces under 0.05 eV/Å. Each method was then made self-consistent at that one structure and spin, from HSE06's orbitals. The contact term includes VASP's perturbative term for the core's polarisation at B and O, which VASP finds with a GGA's potential in every method. It leaves out the frozen core's polarisation at Hf and Si. No quadrupole coupling is given for Hf, as the field gradient there depends too much on the PAW file or on spin–orbit coupling. The calculation is scalar-relativistic, with no spin–orbit coupling, and so has no g shift and no orbital term. It has no vibrations either. Nuclear spins, moments and abundances are from EasySpin's table, after Stone (IAEA INDC(NDS)-0658 and 0650).", "lab_check": "For nuclei other than transition-metal guests' own, the method passed its check against 73 measured couplings of 45 centres: HSE06's median error in a coupling's size was 7%, with 65 within 30%. DD-PBE0's was 7%, r²SCAN's 10% and PBEsol's 19%. HSE06's median error in 16 measured quadrupole couplings' sizes was 8%, and 58 of 71 centres had the point group of their source's model. Signs weren't checked, and many of the measured values were read from abstracts or from others' tables. Another 8 measured centres have no finished calculation.", "known_error": "In tests in HSE06 on a few centres, the largest coupling of the atom with the most spin changed by up to 7% in a cell twice as large (5 centres, in SiC, AlN, Si₃N₄ and HfO₂), by up to 3% with a higher cutoff and finer grids (9 centres), and by under 1% when relaxed further (10). In the first two of those tests, weaker couplings changed by up to 11% and 6%. All of those were at the Γ point. For five more centres in smaller cells of InGaZnO₄, In₂O₃ and ZnO, three of them at a mean-value point, the higher cutoff and finer grids changed none by over 4%. In narrower gaps the spin reaches further, and the errors are larger: for Se⁺ in Si, in PBEsol, 512 sites on a mesh changed the nearest Si's coupling by about 20%, and a weaker one by over a factor of two. Each PAW file was tested on a few small radicals or free ions, against all-electron X2C in PySCF in the same functional, with the coupling's operator by our own code. Each isotope below has VASP's error in a for the worst test with s-like spin, and for the worst with pure p or d spin, whose a comes from polarisation alone, where there was such a test. Those errors are percentages of the all-electron HSE06 value, and a positive one lies on the side away from zero. With p or d spin, much of r²SCAN's and PBEsol's difference from HSE06 in a is this error in the core's treatment, so b and the atoms' spins compare the functionals more fairly. The field gradients weren't tested in that way. Quadrupole couplings of B, Zn, Ga, Ge and In may be somewhat off. Searching 61 defects again, with three times the random moves, found a lower state at 7 of their 183 stable charges (4%).", "definitions": "Couplings are for H = S·A·I, with the state's whole spin S, and include the sign of the isotope's magnetic moment. The isotropic part a is the contact term. The axial part b is half of the dipolar principal value of largest size, so an axial tensor has a + 2b along its axis and a − b across it. At g = 2, 28.0 MHz splits a line by 1 mT. Vzz is the electric field gradient's principal value of largest size, and η is |Vxx − Vyy|/|Vzz|. In the methods other than HSE06, b and Vzz are from the principal values whose axes lie nearest to HSE06's. An atom's spin is the net spin, in electrons, of all the space that is nearer to it than to any other atom, so a vacancy's is shared among its neighbours. The parts by angular momentum are those within its PAW sphere, which misses much of a diffuse orbital and can take in some of a neighbour's. Places are in Å from the defect's middle. They and the axes are in the Cartesian frame of the primitive cell below. A small v is a vacancy.", "notes": ["In the search this charge was never the lowest, at any Fermi level in the gap, so it would be seen only out of equilibrium, as after light or irradiation."], "structure_in_HSE06": {"in_words": "One H lies between the sites, with 1 O at 0.97 Å. One B lies 0.98 Å from a 4-fold site of Si, with 3 O at 1.44 to 1.48 Å. Those two atoms are 2.10 Å apart.", "atoms_as_element_x_y_z_spin": ["H 0.94 -0.27 0.38 0.00", "B -0.94 0.27 -0.38 0.44", "O 1.26 0.13 1.21 0.00", "O -1.28 0.26 1.02 0.04", "O -0.32 1.40 -1.06 0.04", "O -0.25 -0.88 -1.01 0.04", "Si -3.21 0.24 -1.42 0.15", "O 3.24 -0.97 -0.37 0.00", "O -2.16 0.23 -2.69 0.06", "Hf 3.28 0.24 1.57 0.00", "Hf -0.07 0.25 -2.93 0.00", "O 1.14 -3.00 0.45 0.00", "Hf -0.05 0.24 2.91 0.02", "O -3.45 1.49 -0.37 0.05", "O -3.45 -1.00 -0.36 0.05", "O -0.10 -1.85 2.61 0.00"]}, "spin_on_all_atoms_by_element": {"HSE06": {"B": 0.43, "H": 0.0, "Hf": 0.08, "O": 0.33, "Si": 0.15}, "DD-PBE0": {"B": 0.44, "H": 0.0, "Hf": 0.07, "O": 0.33, "Si": 0.15}, "r²SCAN": {"B": 0.43, "H": 0.0, "Hf": 0.09, "O": 0.33, "Si": 0.14}, "PBEsol": {"B": 0.39, "H": 0.0, "Hf": 0.12, "O": 0.35, "Si": 0.14}}, "isotopes": {"¹¹B": {"I": "3/2", "γ/2π_MHz/T": 13.663, "Q_barn": 0.04059, "natural_abundance_percent": 80.1, "tests_on_radicals": {"with s-like spin": {"all_electron_a_in_HSE06_MHz": 375, "VASP's_error_percent": {"HSE06": 1, "r²SCAN": 2, "PBEsol": 4}}, "with pure p spin": {"all_electron_a_in_HSE06_MHz": -22.0, "VASP's_error_percent": {"HSE06": 99, "r²SCAN": -81, "PBEsol": 5}}, "VASP's_error_in_b_in_HSE06_percent": 2}}, "¹H": {"I": "1/2", "γ/2π_MHz/T": 42.577, "natural_abundance_percent": 99.9885, "tests_on_radicals": {"with s-like spin": {"all_electron_a_in_HSE06_MHz": 1440, "VASP's_error_percent": {"HSE06": 0, "r²SCAN": 1, "PBEsol": 0}}}}, "²⁹Si": {"I": "1/2", "γ/2π_MHz/T": -8.465, "natural_abundance_percent": 4.6832, "tests_on_radicals": {"with s-like spin": {"all_electron_a_in_HSE06_MHz": -416, "VASP's_error_percent": {"HSE06": 1, "r²SCAN": -5, "PBEsol": 2}}, "with pure p spin": {"all_electron_a_in_HSE06_MHz": -145, "VASP's_error_percent": {"HSE06": 3, "r²SCAN": -15, "PBEsol": 8}}, "VASP's_error_in_b_in_HSE06_percent": -1}}, "¹⁷O": {"I": "5/2", "γ/2π_MHz/T": -5.774, "Q_barn": -0.0256, "natural_abundance_percent": 0.038, "tests_on_radicals": {"with s-like spin": {"all_electron_a_in_HSE06_MHz": -275, "VASP's_error_percent": {"HSE06": 3, "r²SCAN": 15, "PBEsol": 6}}, "with pure p spin": {"all_electron_a_in_HSE06_MHz": -58.8, "VASP's_error_percent": {"HSE06": 5, "r²SCAN": 69, "PBEsol": 19}}, "VASP's_error_in_b_in_HSE06_percent": 2}}, "¹⁷⁷Hf": {"I": "7/2", "γ/2π_MHz/T": 1.728, "Q_barn": 3.37, "natural_abundance_percent": 18.6, "tests_on_radicals": {"with pure d spin": "none", "with s-like spin": {"all_electron_a_in_HSE06_MHz": 511, "VASP's_error_percent": {"HSE06": 10, "r²SCAN": 10, "PBEsol": 12}}, "VASP's_error_in_b_in_HSE06_percent": -7}}}, "about_the_shells": "No symmetry was imposed on the runs. The approximate point group has those of the crystal's operations that keep the nearby atoms within 0.07 Å (0.2 Å in a flexible network, if its bonds match), and the main spins and their couplings within 15%, in HSE06 or on a mesh if one was run. Spins and tensors are averaged over it, since the supercell and its k-point often have less symmetry than the defect. Where they split like nuclei by more than that, the group found is too low. A shell is the nuclei of one element that lie about as far from the defect's middle and whose principal values match within about 5% of the largest, by symmetry or by chance. Its values are their mean, and its place, neighbours and axis are those of one of them. Only the defect's own atoms, those with the most spin and the most strongly coupled are given, and none that lies nearly as close to the defect's image in the next cell. The values are for one frozen structure, whose spin can be gathered on fewer atoms than ESR finds. A real centre that hops or tunnels between like distortions shows their average, and one on another of the host's sites may differ.", "approximate_point_group": "C1", "shells": [{"nucleus": "¹¹B", "count": 1, "role": "the defect's own and the one with the most spin in HSE06", "place_Å": "-0.94 0.27 -0.38", "neighbours": "3 O at 1.44 to 1.48 Å", "spin_on_each_atom": {"HSE06": 0.435, "DD-PBE0": 0.438, "r²SCAN": 0.429, "PBEsol": 0.388}, "spin_in_its_sphere_in_HSE06": {"s": 0.05, "p": 0.194}, "isotropic_a_MHz": {"HSE06": 222, "DD-PBE0": 224, "r²SCAN": 246, "PBEsol": 199}, "core's_part_of_a_in_HSE06_MHz": -31.7, "axial_b_MHz": {"HSE06": 29.2, "DD-PBE0": 29.4, "r²SCAN": 29.4, "PBEsol": 26.0}, "principal_values_in_HSE06_MHz": [281, 194, 193], "axis_of_b_in_HSE06": "0.91 0.03 0.42", "quadrupole_coupling_eQVzz/h_MHz": {"HSE06": -0.54, "DD-PBE0": -0.54, "r²SCAN": -0.53, "PBEsol": -0.53}, "η_in_HSE06": 0.23}, {"nucleus": "¹H", "count": 1, "role": "the defect's own", "place_Å": "0.94 -0.27 0.38", "from_the_nearest_atom_with_the_most_spin_Å": 2.1, "neighbours": "1 O at 0.97 Å", "spin_on_each_atom": {"HSE06": 0.003, "DD-PBE0": 0.003, "r²SCAN": 0.003, "PBEsol": 0.004}, "isotropic_a_MHz": {"HSE06": -0.02, "DD-PBE0": -0.01, "r²SCAN": -0.06, "PBEsol": 0.0}, "axial_b_MHz": {"HSE06": 2.45, "DD-PBE0": 2.47, "r²SCAN": 2.4, "PBEsol": 2.2}, "principal_values_in_HSE06_MHz": [4.89, -2.96, -1.98], "axis_of_b_in_HSE06": "0.91 -0.21 0.37"}, {"nucleus": "²⁹Si", "count": 1, "place_Å": "-3.21 0.24 -1.42", "from_the_nearest_atom_with_the_most_spin_Å": 2.49, "neighbours": "4 O at 1.65 to 1.69 Å", "spin_on_each_atom": {"HSE06": 0.148, "DD-PBE0": 0.149, "r²SCAN": 0.143, "PBEsol": 0.137}, "spin_in_its_sphere_in_HSE06": {"s": 0.012, "p": 0.036, "d": 0.025}, "isotropic_a_MHz": {"HSE06": -104, "DD-PBE0": -103, "r²SCAN": -106, "PBEsol": -113}, "axial_b_MHz": {"HSE06": -15.7, "DD-PBE0": -15.7, "r²SCAN": -15.3, "PBEsol": -14.4}, "principal_values_in_HSE06_MHz": [-135, -88.3, -88.2], "axis_of_b_in_HSE06": "0.90 0.01 0.44"}, {"nucleus": "¹⁷O", "count": 1, "place_Å": "-2.16 0.23 -2.69", "from_the_nearest_atom_with_the_most_spin_Å": 2.61, "neighbours": "1 Si at 1.65 Å and 2 Hf at 2.10 to 2.12 Å", "spin_on_each_atom": {"HSE06": 0.06, "DD-PBE0": 0.061, "r²SCAN": 0.059, "PBEsol": 0.059}, "spin_in_its_sphere_in_HSE06": {"s": 0.007, "p": 0.035}, "isotropic_a_MHz": {"HSE06": -65.6, "DD-PBE0": -66.0, "r²SCAN": -66.9, "PBEsol": -61.5}, "core's_part_of_a_in_HSE06_MHz": 5.29, "axial_b_MHz": {"HSE06": -8.12, "DD-PBE0": -8.21, "r²SCAN": -8.17, "PBEsol": -7.55}, "principal_values_in_HSE06_MHz": [-81.8, -57.6, -57.3], "axis_of_b_in_HSE06": "0.02 0.00 1.00", "quadrupole_coupling_eQVzz/h_MHz": {"HSE06": -2.42, "DD-PBE0": -2.42, "r²SCAN": -2.3, "PBEsol": -2.23}, "η_in_HSE06": 0.65}, {"nucleus": "¹⁷O", "count": 1, "place_Å": "-3.45 1.49 -0.37", "from_the_nearest_atom_with_the_most_spin_Å": 2.79, "neighbours": "1 Si at 1.65 Å and 2 Hf at 2.08 to 2.26 Å", "spin_on_each_atom": {"HSE06": 0.054, "DD-PBE0": 0.054, "r²SCAN": 0.052, "PBEsol": 0.053}, "spin_in_its_sphere_in_HSE06": {"s": 0.005, "p": 0.031}, "isotropic_a_MHz": {"HSE06": -46.3, "DD-PBE0": -46.6, "r²SCAN": -47.3, "PBEsol": -43.5}, "core's_part_of_a_in_HSE06_MHz": 5.06, "axial_b_MHz": {"HSE06": -7.26, "DD-PBE0": -7.34, "r²SCAN": -7.27, "PBEsol": -6.63}, "principal_values_in_HSE06_MHz": [-60.8, -39.1, -39.0], "axis_of_b_in_HSE06": "0.85 -0.49 -0.21", "quadrupole_coupling_eQVzz/h_MHz": {"HSE06": 3.07, "DD-PBE0": 3.07, "r²SCAN": 2.82, "PBEsol": 2.7}, "η_in_HSE06": 0.87}, {"nucleus": "¹⁷O", "count": 1, "place_Å": "-3.45 -1.00 -0.36", "from_the_nearest_atom_with_the_most_spin_Å": 2.81, "neighbours": "1 Si at 1.65 Å and 2 Hf at 2.08 to 2.26 Å", "spin_on_each_atom": {"HSE06": 0.054, "DD-PBE0": 0.054, "r²SCAN": 0.052, "PBEsol": 0.052}, "spin_in_its_sphere_in_HSE06": {"s": 0.005, "p": 0.031}, "isotropic_a_MHz": {"HSE06": -45.7, "DD-PBE0": -46.1, "r²SCAN": -46.8, "PBEsol": -42.7}, "core's_part_of_a_in_HSE06_MHz": 4.98, "axial_b_MHz": {"HSE06": -7.17, "DD-PBE0": -7.25, "r²SCAN": -7.17, "PBEsol": -6.49}, "principal_values_in_HSE06_MHz": [-60.1, -38.6, -38.5], "axis_of_b_in_HSE06": "0.85 0.49 -0.21", "quadrupole_coupling_eQVzz/h_MHz": {"HSE06": 3.03, "DD-PBE0": 3.04, "r²SCAN": 2.78, "PBEsol": 2.67}, "η_in_HSE06": 0.87}, {"nucleus": "¹⁷O", "count": 1, "place_Å": "-1.28 0.26 1.02", "from_the_nearest_atom_with_the_most_spin_Å": 1.44, "neighbours": "1 B at 1.44 Å and 2 Hf at 2.12 to 2.26 Å", "spin_on_each_atom": {"HSE06": 0.044, "DD-PBE0": 0.044, "r²SCAN": 0.042, "PBEsol": 0.043}, "spin_in_its_sphere_in_HSE06": {"s": 0.004, "p": 0.022}, "isotropic_a_MHz": {"HSE06": -39.5, "DD-PBE0": -39.7, "r²SCAN": -44.2, "PBEsol": -35.9}, "core's_part_of_a_in_HSE06_MHz": 3.49, "axial_b_MHz": {"HSE06": -6.31, "DD-PBE0": -6.39, "r²SCAN": -6.27, "PBEsol": -5.83}, "principal_values_in_HSE06_MHz": [-52.2, -33.5, -33.0], "axis_of_b_in_HSE06": "0.63 0.03 0.77", "quadrupole_coupling_eQVzz/h_MHz": {"HSE06": -4.22, "DD-PBE0": -4.22, "r²SCAN": -4.04, "PBEsol": -3.96}, "η_in_HSE06": 0.84}, {"nucleus": "¹⁷⁷Hf", "count": 1, "place_Å": "-0.05 0.24 2.91", "from_the_nearest_atom_with_the_most_spin_Å": 3.41, "neighbours": "8 O at 2.10 to 2.35 Å", "spin_on_each_atom": {"HSE06": 0.019, "DD-PBE0": 0.018, "r²SCAN": 0.021, "PBEsol": 0.022}, "spin_in_its_sphere_in_HSE06": {"s": 0.001, "p": 0.001, "d": 0.017}, "isotropic_a_MHz": {"HSE06": 28.3, "DD-PBE0": 28.1, "r²SCAN": 27.0, "PBEsol": 30.9}, "axial_b_MHz": {"HSE06": 1.26, "DD-PBE0": 1.27, "r²SCAN": 1.11, "PBEsol": 1.4}, "principal_values_in_HSE06_MHz": [30.9, 27.2, 26.9], "axis_of_b_in_HSE06": "0.55 -0.01 0.83"}], "agreement_between_methods": {"about": "Each is against HSE06. The overlap is 1 − Σ|s − s′|/Σ(|s| + |s′|) over all atoms, and is 1 where their spins are the same. The counts and the mean are over the shells above that have a principal value of 5 MHz or more in HSE06, and the mean is of the changes' sizes, in the principal value whose axis lies nearest to that of HSE06's largest. DD-PBE0 has nearly HSE06's share of exact exchange in this host, so their agreement is little test.", "DD-PBE0": {"overlap_of_the_atoms'_spins": 0.99, "shells_with_the_same_sign_of_a": "7 of 7", "same_strongest_shell": true, "mean_change_in_the_largest_principal_value_percent": 1}, "r²SCAN": {"overlap_of_the_atoms'_spins": 0.98, "shells_with_the_same_sign_of_a": "7 of 7", "same_strongest_shell": true, "mean_change_in_the_largest_principal_value_percent": 4}, "PBEsol": {"overlap_of_the_atoms'_spins": 0.93, "shells_with_the_same_sign_of_a": "7 of 7", "same_strongest_shell": true, "mean_change_in_the_largest_principal_value_percent": 8}}, "host_crystal": {"space_group": "I4_1/amd", "primitive_cell_Å": ["3.2906 3.2906 2.9854", "-3.2906 -3.2906 2.9854", "3.2906 -3.2906 -2.9854"], "supercell_matrix": [[3, 1, 1], [-1, 0, 2], [-2, -3, -2]], "nearest_image_Å": 13.7}, "run_times": ["a rough start in PBEsol or PBEsol+U, an HSE06 relaxation, and the couplings in HSE06 and then in the three other methods, in VASP (181 atoms): 11,885 s on 16 vCPUs (AMD EPYC)."]}